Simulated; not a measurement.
{"formula": "BiIn2SbTe4", "space_group": "P2/m", "property": "orbital make-up of the electronic states", "method": {"name": "r²SCAN+rVV10, with Löwdin's projections of the states", "program": "our DFT code", "known_error": "In our tests on 61 crystals, our DFT code and VASP agreed within 0.05 eV on a centre and 1 point on a share nine times in ten, but another choice of orbitals often changes a share by 10 to 60% of itself, and typically moves a centre by 0.1 eV, or by 0.3 for an early metal's d and 0.7 for a metal's p."}, "notes": ["Our DFT code projects the states on free atoms' orbitals, made orthogonal by Löwdin's method, and our own script averages over energy, so counts and shares are approximate.", "A shell's centre is the mean energy of the middle 80% of its filled states, over all its element's atoms, and its marks are the means around their 10% and 90% points. Its count includes its share of the bonds, so a formally empty shell has one too.", "Energies are from the Fermi level, and states are counted down to −17 eV. A shell may have gaps between its marks, so its centre is a mean and needn't be a level. Weight in a distant band can pull a mark far out, and the centre too.", "Densities of states are of both spins, and are converged to about 5%, except beside narrow peaks and in dips. Those at the Fermi level are averaged over about 0.1 eV, so beside a steep edge they take in its tail.", "The rest of the states lies in shells that aren't named, such as most elements' outer s, or in no orbital, as between the atoms.", "These states are calculated without spin–orbit coupling, which would split Bi 6p, In 5p, Sb 5p and Te 5p."], "caution": "The crystal's structure or ground state is in some doubt; see the notes after the results.", "structure": {"cell": {"a": 7.767, "b": 4.486, "c": 7.802, "beta": 109.41}, "sites": [["Bi", "1a", 0, 0, 0], ["In", "1f", 0, 0.5, 0.5], ["In", "1g", 0.5, 0, 0.5], ["Sb", "1e", 0.5, 0.5, 0], ["Te", "2m", 0.2565, 0, 0.7588], ["Te", "2n", 0.252, 0.5, 0.2438]], "relaxed_in": "r²SCAN+rVV10", "starting_structure": "a calculated one from the Alexandria database"}, "values": {"filled_shells": {"Bi 6s": {"electrons_per_atom": 2.0, "centre_eV": -11.51, "lower_mark_eV": -13.6, "upper_mark_eV": -5.7}, "Bi 6p": {"electrons_per_atom": 2.7, "centre_eV": -4.0, "lower_mark_eV": null, "upper_mark_eV": -1.3}, "In 5s": {"electrons_per_atom": 1.7, "centre_eV": -4.38, "lower_mark_eV": -7.4, "upper_mark_eV": -0.8}, "In 5p": {"electrons_per_atom": 1.4, "centre_eV": null, "lower_mark_eV": null, "upper_mark_eV": -1.6}, "Sb 5s": {"electrons_per_atom": 1.9, "centre_eV": -9.39, "lower_mark_eV": -12.6, "upper_mark_eV": -2.9}, "Sb 5p": {"electrons_per_atom": 2.8, "centre_eV": -4.04, "lower_mark_eV": null, "upper_mark_eV": -1.4}, "Te 5s": {"electrons_per_atom": 1.8, "centre_eV": -11.76, "lower_mark_eV": -13.1, "upper_mark_eV": -7.9}, "Te 5p": {"electrons_per_atom": 4.3, "centre_eV": -3.4, "lower_mark_eV": -6.2, "upper_mark_eV": -1.4}}, "states_at_the_fermi_level_per_eV_per_atom": null, "mean_states_per_eV_per_atom_in_ranges_from_the_fermi_level": {"−1.5 to 0 eV": 0.3, "−0.3 to 0 eV": null, "0 to 0.3 eV": null, "0 to 1.5 eV": 0.61}, "shares_at_the_fermi_level_percent": {"Sb 5p": 27, "Te 5p": 22, "In 5p": 17, "Bi 6p": 15, "Te 5s": 10, "In 5s": 5, "the rest": 3}, "states_at_the_fermi_level_per_eV_per_atom_of_its_element": null}, "ground_state": {"method": "r²SCAN+rVV10", "program": "our DFT code", "energy_above_hull_meV_per_atom": 84, "magnetic_order": "none"}, "notes_on_the_results": {"notes": ["Part of In 5p lies far down, among the s bands, which pull its lower mark down to −12.3 eV, and can pull its centre too, which comes out at −5.02 eV, so neither is given as a value.", "Part of Bi 6p lies far down, among the s bands, which pull its lower mark down to −9.2 eV, so that isn't given as a value.", "Part of Sb 5p lies far down, among the s bands, which pull its lower mark down to −8.8 eV, so that isn't given as a value.", "No value is given for the states at the Fermi level, or for the mean density of states from −0.3 to 0 eV or from 0 to 0.3 eV, since the k-mesh may be too coarse for them.", "Within 1.5 eV of the Fermi level the density of states, per eV and atom and averaged over about 0.1 eV, is highest (0.98) at +0.60 eV.", "The remaining notes are on the crystal's structure and ground state.", "The ground state's bands, in r²SCAN+rVV10, touch or overlap only slightly, and that functional can close a real gap."]}, "run_times": {"this_property": ["Our DFT code, r²SCAN+rVV10 single point with density of states (8 atoms, 200 k-points, 1,215-point k-mesh for the density of states): 45 s on 16 vCPUs (AMD EPYC)."]}}